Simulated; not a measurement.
{"formula": "HfPtAg", "space_group": "P4/nmm", "property": "relaxed structure and formation energy", "method": {"name": "r²SCAN", "program": "our DFT code", "known_error": "On alloys and other crystals with few anions or none in our tests, it missed measured formation enthalpies by 0.05 eV per atom and volumes by 1.5% on average. Its competing phases and elements may have used any of our builds. Put on one zero, their energies agreed within 0.13 meV per atom in nine of ten, but about one magnetic run in fifty ended in another state."}, "notes": ["A learned potential took the relaxation's first steps, and DFT finished it. No distortion of lower symmetry was looked for, except any that an order of spins or orbitals brings, so the crystal may be unstable against one.", "The values with spin–orbit coupling rest on a further run, with no atom moved. All the others leave it out. In our tests on six compounds, our DFT code and VASP differed by 0.01 eV per atom on average in the coupling's effect on the formation energy.", "The hull is built from a list of measured and predicted phases of these elements, in the same method. Most of those were relaxed by a learned potential and then loosely by DFT, which in a few left the potential's cell as it was.", "In our tests the cohesive energies of 22 transition metals missed by 0.4 eV per atom on average, and a compound carries its elements' errors in proportion.", "The states at the Fermi level are averaged over about 0.1 eV.", "The formation energy is relative to hcp Hf, fcc Pt and fcc Ag.", "Our list of phases has no other structure of this formula, so none was compared."], "values": {"formation_energy_eV_per_atom": -0.724, "energy_above_hull_meV_per_atom": 90, "cohesive_energy_eV_per_atom": 5.7, "band_gap_eV": 0.0, "states_at_fermi_level_per_eV_per_atom": 0.28, "unenhanced_sommerfeld_coefficient_mJ_per_K2_per_mol_of_atoms": 0.67, "density_g_per_cm3": 14.86, "volume_Å3_per_atom": 17.93, "magnetic_order": "none", "formation_energy_with_spin_orbit_eV_per_atom": -0.712, "band_gap_with_spin_orbit_eV": 0.0, "states_at_fermi_level_with_spin_orbit_per_eV_per_atom": 0.29, "dimensions_of_bonding": 3, "is_polar": false, "nearest_neighbours_Å": {"Hf–Pt": 2.74, "Ag–Ag": 2.82}, "neighbours": {"Hf": "5 Pt (4 at 2.74 and 1 at 2.83 Å), 5 Ag (4 at 3.01 and 1 at 3.03 Å) and 4 Hf at 3.51 Å", "Pt": "5 Hf (4 at 2.74 and 1 at 2.83 Å), 1 Ag at 2.85 Å and 4 Pt at 2.99 Å", "Ag": "4 Ag at 2.82 Å, 1 Pt at 2.85 Å and 5 Hf (4 at 3.01 and 1 at 3.03 Å)"}, "lowest_mixture_of_other_formulas": [{"formula": "HfPt", "space_group": "Cmcm", "share_of_atoms": 0.667, "formation_energy_eV_per_atom": -1.221, "structure_is_from": "the Materials Project"}, {"formula": "Ag", "share_of_atoms": 0.333}], "energy_above_that_mixture_meV_per_atom": 90}, "structure": {"origin_choice": 2, "cell": {"a": 3.515, "c": 8.709}, "sites": [["Hf", "2c", 0.25, 0.25, 0.2288], ["Pt", "2c", 0.25, 0.25, 0.9041], ["Ag", "2c", 0.25, 0.25, 0.5766]], "relaxed_in": "r²SCAN", "before_relaxation": {"source": "a calculated one from the Open Quantum Materials Database", "space_group": "P4/nmm", "origin_choice": 2, "cell": {"a": 3.526, "c": 8.771}, "sites": [["Hf", "2c", 0.25, 0.25, 0.2282], ["Pt", "2c", 0.25, 0.25, 0.9052], ["Ag", "2c", 0.25, 0.25, 0.5788]]}}, "notes_on_the_results": {"notes": ["No lower state came from starting with parallel spins."]}, "run_times": {"relaxation_and_ground_state": ["The learned potential PET-MAD, first guess at the structure, which DFT may not use (6 atoms): 10 s on 4 vCPUs (AMD EPYC).", "Our DFT code, r²SCAN single point, 5 runs (6 atoms): from 6 s (294 k-points, light settings) to 12 s (784 k-points) on 4 vCPUs (AMD EPYC), summing to 45 s.", "Our DFT code, r²SCAN relaxation (6 atoms, 384 k-points, 5 steps): 14 s on 4 vCPUs (AMD EPYC).", "Our DFT code, r²SCAN relaxation (6 atoms, 784 k-points, 4 steps): 9 s on 16 vCPUs (AMD EPYC).", "Our DFT code, r²SCAN single point with band energies (6 atoms, 384 k-points, bands at 205 k-points): 13 s on 4 vCPUs (AMD EPYC).", "Our DFT code, r²SCAN single point with density of states (6 atoms, 216 k-points, 1,728-point k-mesh for the density of states): 14 s on 4 vCPUs (AMD EPYC).", "Our DFT code, r²SCAN+SOC single point with density of states (6 atoms, 216 k-points, 1,728-point k-mesh for the density of states): 19 s on 16 vCPUs (AMD EPYC).", "Together these used 14 vCPU-minutes."]}}